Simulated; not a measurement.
{"material": "amorphous Al₀.₆Si₀.₄O₁.₇ on monolayer MoTe₂", "family": "amorphous insulators on monolayer channels", "design": {"channel": "MoTe2", "host": "Al", "guest": "Si", "share": 0.4, "nitrogen": 0}, "what": "one periodic stack of amorphous Al₀.₆Si₀.₄O₁.₇ and monolayer MoTe₂, with two interfaces", "formula": "Al36Mo12H8O106Si24Te24", "method": "A stack is periodic, with one perfect trigonal prismatic sheet of 12 formula units between the two faces of a film of the insulator. The film was melted and quenched alone by the learned potential PET-MAD, with every mass set to 25 u, and four hydrogens on each face, which extra anions balance (two H₂O in an oxide). Restraints kept it within 21 Å, the anions apart, and each hydrogen on an anion near its face. That potential, with D3's dispersion, laid the sheet on the film and set the stack's height. Then r²SCAN+rVV10 relaxed its atoms for up to about eight steps at Γ, and r²SCAN at one other k-point lined up the sheet and the film's middle by the potentials at their atoms. The insulator's edges are medians over 6 cells of the glass alone, which PET-MAD quenched and r²SCAN relaxed. They are from PBE0 with 1/ε∞ of exact exchange, in one snapshot of PET-MAD's zero-point and 300 K vibrations. The sheet is cut from the 2H crystal, as r²SCAN+rVV10 relaxes that. Its edges are the free sheet's in HSE06, each moved as spin–orbit coupling moves r²SCAN's. The code is our DFT code, but for the crystal, the spin–orbit shifts and the glass's ε∞, which are VASP's.", "check_against_measurements": {"summary": "This method failed its check, against 20 barriers for holes by photoemission on MoS₂ and WS₂ of one or more layers. A change of insulator was 1.31 eV off (root mean square), where 0.5 was allowed and predicting no change gives 1.28. The values were 1.0 eV off, and the worst, one each of TiO₂ and ZnO, 2.5 eV. Three changes of channel on silica were 0.95 eV off, against 0.57. Six conduction edges by internal photoemission were from 0.4 eV too low to 1.4 eV too high. These figures are from before hydrogen was tethered to the anions in the melt. The channel's gap, which the barrier for electrons subtracts, is unchecked, as are the density, the permittivity and the bonds.", "properties": {}}, "caveats": ["The barriers rest on the dipoles of the film's faces, which the potential and the assumed amount of hydrogen set, and the standard errors leave that out. The potential feels no long-range field, and nothing keeps a film unpolarised. So a stack's barriers are for the film's middle, between faces whose own can differ by 2 eV. An insulator that is grown on a sheet may meet it quite differently, and its screening of the sheet's gap isn't included.", "A stack has a gap if r²SCAN gives it over 0.3 eV at its one k-point. The others are averaged in, and the mean is unsound if they are the majority.", "By our own rule, a cell is partly crystallised if its cations' strongest Bragg peak is over half a perfect crystal's. Glassy ones have 0.15 to 0.4 of it, and some lie between.", "The hybrid's gaps of these glasses can miss those of real films by about 2 eV either way. Silica's is 9.9 eV against a measured 8.9 (Afanas'ev and Stesmans, 2000).", "The quick quench leaves defects in some films, such as molecules of water, or silicon with under four anions."], "this_stack": {"electron_barrier_ev": 1.556, "hole_barrier_ev": 5.209, "r2scan_gap_at_one_k_point_ev": 1.507}, "mean_of_all_stacks": {"electron_barrier_ev": 1.752, "hole_barrier_ev": 5.015, "percent_with_a_gap": 100.0}, "partly_crystallised": false, "strongest_bragg_peak_of_the_cations": 0.228, "closest_pair_across_without_hydrogen": {"atoms": "Te–O", "angstrom": 3.03}, "hydrogens_on_no_anion": 0, "oxygens_with_two_or_more_hydrogens": 0, "silicons_with_under_four_anions": 0, "quench_ps": 13.8, "structure_from_learned_potential": {"lattice_angstrom": [[12.271, 0.0, 0.0], [-6.135, 10.627, 0.0], [0.0, 0.0, 26.508]], "sites_fractional": [["Mo", 0.1574, 0.6598, 0.0647], ["Te", 0.8233, 0.3253, 0.9965], ["Te", 0.824, 0.3276, 0.1312], ["Mo", 0.3242, 0.9915, 0.065], ["Te", 0.9918, 0.6598, 0.9963], ["Te", 0.992, 0.6607, 0.1326], ["Mo", 0.1592, 0.1599, 0.064], ["Te", 0.8248, 0.8254, 0.9969], ["Te", 0.827, 0.828, 0.133], ["Mo", 0.3247, 0.4922, 0.0646], ["Te", 0.9918, 0.1591, 0.9959], ["Te", 0.9925, 0.1587, 0.1314], ["Mo", 0.4913, 0.8258, 0.0653], ["Te", 0.1536, 0.4902, 0.9983], ["Te", 0.1575, 0.4922, 0.1312], ["Mo", 0.492, 0.3265, 0.0654], ["Te", 0.1592, 0.9925, 0.9965], ["Te", 0.1581, 0.9931, 0.1325], ["Mo", 0.6603, 0.6604, 0.0659], ["Te", 0.3271, 0.3267, 0.9968], ["Te", 0.3243, 0.3262, 0.1325], ["Mo", 0.8251, 0.9927, 0.0642], ["Te", 0.4949, 0.6606, 0.9985], ["Te", 0.4912, 0.6588, 0.1329], ["Mo", 0.6574, 0.1584, 0.0648], ["Te", 0.325, 0.8248, 0.9969], ["Te", 0.3237, 0.8247, 0.1331], ["Mo", 0.8258, 0.4946, 0.0643], ["Te", 0.4908, 0.1592, 0.9974], ["Te", 0.4908, 0.1582, 0.1329], ["Mo", 0.9923, 0.8268, 0.0645], ["Te", 0.6579, 0.4933, 0.9972], ["Te", 0.6595, 0.4934, 0.133], ["Mo", 0.989, 0.3235, 0.0645], ["Te", 0.6568, 0.9917, 0.9968], ["Te", 0.6593, 0.9926, 0.1327], ["Al", 0.9391, 0.7629, 0.5897], ["O", 0.344, 0.1289, 0.5101], ["O", 0.7437, 0.3149, 0.7095], ["O", 0.9208, 0.445, 0.8723], ["O", 0.2206, 0.4202, 0.393], ["O", 0.4277, 0.2935, 0.8665], ["O", 0.3486, 0.6174, 0.2574], ["O", 0.1421, 0.0246, 0.7669], ["Al", 0.2825, 0.5869, 0.383], ["O", 0.7009, 0.4946, 0.381], ["O", 0.0766, 0.6946, 0.4817], ["O", 0.5086, 0.455, 0.6553], ["Al", 0.341, 0.3575, 0.8484], ["O", 0.9337, 0.5284, 0.6788], ["Al", 0.0255, 0.0621, 0.6368], ["O", 0.7933, 0.9178, 0.8326], ["O", 0.1968, 0.8162, 0.2856], ["O", 0.122, 0.5957, 0.2398], ["O", 0.4676, 0.4589, 0.3946], ["Si", 0.5975, 0.6532, 0.5205], ["O", 0.1419, 0.3995, 0.7169], ["O", 0.3404, 0.5201, 0.6189], ["Si", 0.1402, 0.0385, 0.3865], ["Si", 0.1306, 0.3392, 0.8396], ["O", 0.5005, 0.8626, 0.4522], ["Al", 0.8484, 0.6571, 0.3909], ["O", 0.3847, 0.353, 0.5731], ["O", 0.9363, 0.0365, 0.576], ["O", 0.9715, 0.1051, 0.7745], ["Si", 0.4809, 0.5923, 0.7763], ["O", 0.8077, 0.9557, 0.3121], ["O", 0.0674, 0.4116, 0.6261], ["O", 0.3746, 0.5979, 0.744], ["Al", 0.3085, 0.2512, 0.5266], ["O", 0.9629, 0.6982, 0.3476], ["O", 0.2731, 0.8956, 0.7952], ["Al", 0.7536, 0.8492, 0.6713], ["O", 0.0523, 0.2738, 0.5393], ["Al", 0.5654, 0.096, 0.3348], ["O", 0.9143, 0.2319, 0.6953], ["O", 0.0338, 0.1307, 0.2548], ["O", 0.0419, 0.0649, 0.8552], ["O", 0.9888, 0.8772, 0.2702], ["Al", 0.0637, 0.6735, 0.6904], ["O", 0.9858, 0.2526, 0.8505], ["O", 0.8478, 0.3212, 0.5631], ["O", 0.1521, 0.53, 0.5497], ["O", 0.5182, 0.9981, 0.8205], ["O", 0.6511, 0.6921, 0.6833], ["O", 0.4717, 0.6437, 0.496], ["Al", 0.2183, 0.5488, 0.6096], ["O", 0.0397, 0.8622, 0.5314], ["Si", 0.8416, 0.4098, 0.8197], ["Al", 0.5968, 0.9838, 0.6123], ["O", 0.6205, 0.9832, 0.3558], ["Si", 0.711, 0.2737, 0.5863], ["Si", 0.8365, 0.2747, 0.7353], ["O", 0.7469, 0.7227, 0.3741], ["O", 0.4298, 0.8615, 0.7383], ["Si", 0.6803, 0.9649, 0.3026], ["O", 0.3215, 0.6035, 0.9138], ["O", 0.8064, 0.7499, 0.7721], ["Si", 0.0636, 0.3181, 0.6705], ["Si", 0.9069, 0.3627, 0.4401], ["O", 0.1006, 0.2199, 0.6491], ["O", 0.5171, 0.9383, 0.5496], ["O", 0.8305, 0.5282, 0.8013], ["O", 0.9478, 0.0733, 0.4792], ["Si", 0.201, 0.539, 0.2663], ["Al", 0.5066, 0.1884, 0.4959], ["O", 0.1858, 0.9712, 0.3443], ["O", 0.5398, 0.5125, 0.7512], ["O", 0.199, 0.2659, 0.804], ["O", 0.2661, 0.9227, 0.5875], ["O", 0.7184, 0.0352, 0.4976], ["O", 0.8975, 0.244, 0.2408], ["O", 0.4132, 0.958, 0.3647], ["Si", 0.8269, 0.0729, 0.4548], ["Al", 0.9697, 0.9962, 0.2911], ["O", 0.3444, 0.3399, 0.4702], ["O", 0.9807, 0.4278, 0.3894], ["Al", 0.323, 0.6064, 0.8493], ["Si", 0.0192, 0.1355, 0.5311], ["O", 0.8673, 0.2138, 0.4364], ["O", 0.5626, 0.596, 0.5768], ["O", 0.7094, 0.2774, 0.824], ["O", 0.3022, 0.75, 0.5247], ["Si", 0.967, 0.7195, 0.4986], ["O", 0.6885, 0.0971, 0.2814], ["Al", 0.3043, 0.9459, 0.3186], ["O", 0.775, 0.9613, 0.4148], ["Al", 0.8259, 0.8896, 0.3747], ["Si", 0.5697, 0.986, 0.493], ["Si", 0.3959, 0.8772, 0.7956], ["Si", 0.1774, 0.9061, 0.6347], ["Al", 0.1452, 0.6066, 0.4948], ["O", 0.9227, 0.3821, 0.7753], ["O", 0.1803, 0.4834, 0.8153], ["O", 0.2223, 0.1894, 0.3814], ["O", 0.1879, 0.6567, 0.7186], ["O", 0.7564, 0.0849, 0.8649], ["O", 0.7328, 0.9036, 0.7356], ["Al", 0.1654, 0.8963, 0.7552], ["Al", 0.1743, 0.0019, 0.5058], ["O", 0.3581, 0.7485, 0.8268], ["Si", 0.6066, 0.5502, 0.6958], ["Si", 0.0251, 0.2539, 0.2672], ["O", 0.534, 0.0796, 0.4663], ["Al", 0.6052, 0.5704, 0.3599], ["O", 0.4103, 0.5197, 0.8296], ["O", 0.6706, 0.1439, 0.6169], ["Si", 0.6658, 0.3513, 0.4041], ["O", 0.0193, 0.7445, 0.7406], ["Al", 0.2133, 0.5403, 0.7478], ["O", 0.2308, 0.8873, 0.6899], ["O", 0.0016, 0.4392, 0.4854], ["O", 0.7608, 0.1326, 0.7603], ["O", 0.225, 0.3625, 0.8867], ["O", 0.2614, 0.6338, 0.4424], ["Al", 0.301, 0.3393, 0.4055], ["O", 0.5871, 0.7257, 0.7975], ["O", 0.6911, 0.9103, 0.6202], ["Al", 0.0059, 0.3835, 0.5534], ["Al", 0.3342, 0.7998, 0.6868], ["O", 0.8414, 0.8136, 0.6156], ["O", 0.6257, 0.2426, 0.3625], ["O", 0.4436, 0.0728, 0.2878], ["Al", 0.5084, 0.433, 0.4567], ["Al", 0.4803, 0.8693, 0.3861], ["Si", 0.4437, 0.4803, 0.606], ["Al", 0.392, 0.719, 0.4841], ["O", 0.1257, 0.0019, 0.6335], ["Al", 0.0592, 0.8143, 0.3072], ["Si", 0.0961, 0.1038, 0.7989], ["O", 0.0059, 0.2517, 0.327], ["O", 0.4482, 0.8931, 0.6382], ["Al", 0.8562, 0.0662, 0.7284], ["O", 0.8823, 0.6413, 0.5468], ["Al", 0.9032, 0.0796, 0.8436], ["O", 0.5478, 0.6001, 0.3072], ["O", 0.5481, 0.3117, 0.4457], ["O", 0.7373, 0.536, 0.7032], ["Al", 0.077, 0.3868, 0.3604], ["O", 0.7806, 0.374, 0.4396], ["Si", 0.7846, 0.4409, 0.676], ["Al", 0.7854, 0.8895, 0.5742], ["Al", 0.6688, 0.1198, 0.8182], ["O", 0.6046, 0.252, 0.5455], ["O", 0.0482, 0.7613, 0.6339], ["Al", 0.4803, 0.6886, 0.2948], ["O", 0.4245, 0.7161, 0.3597], ["Al", 0.345, 0.834, 0.5826], ["O", 0.1788, 0.5367, 0.3288], ["O", 0.6243, 0.5617, 0.4848], ["O", 0.1423, 0.3904, 0.2503], ["O", 0.1415, 0.9891, 0.4417], ["O", 0.9003, 0.9988, 0.6781], ["Si", 0.7335, 0.8239, 0.7866], ["O", 0.9936, 0.9871, 0.3626], ["O", 0.2533, 0.7014, 0.6283], ["O", 0.5775, 0.8434, 0.2746], ["O", 0.7123, 0.7971, 0.5228], ["O", 0.1494, 0.1282, 0.5302], ["Al", 0.8583, 0.6474, 0.7607], ["O", 0.7203, 0.3886, 0.6227], ["O", 0.8885, 0.7171, 0.4504], ["H", 0.4553, 0.1011, 0.2533], ["H", 0.149, 0.6814, 0.2532], ["H", 0.7661, 0.1639, 0.2633], ["H", 0.908, 0.3047, 0.2151], ["H", 0.9397, 0.3794, 0.8806], ["H", 0.7003, 0.997, 0.8729], ["H", 0.496, 0.293, 0.8491], ["H", 0.2973, 0.5174, 0.9217]]}, "structure_after_r2scan": {"lattice_angstrom": [[12.271, 0.0, 0.0], [-6.135, 10.627, 0.0], [0.0, 0.0, 26.508]], "sites_fractional": [["Mo", 0.1164, 0.6135, 0.0649], ["Te", 0.7813, 0.2761, 0.9967], ["Te", 0.7815, 0.2767, 0.132], ["Mo", 0.2847, 0.9444, 0.066], ["Te", 0.9506, 0.6121, 0.9965], ["Te", 0.951, 0.6117, 0.1336], ["Mo", 0.1175, 0.1112, 0.0649], ["Te", 0.7839, 0.7757, 0.9969], ["Te", 0.7846, 0.7782, 0.1339], ["Mo", 0.2857, 0.4425, 0.0647], ["Te", 0.9497, 0.1083, 0.9961], ["Te", 0.9488, 0.1073, 0.1321], ["Mo", 0.4481, 0.775, 0.0648], ["Te", 0.1121, 0.4404, 0.9994], ["Te", 0.1156, 0.4428, 0.1303], ["Mo", 0.45, 0.276, 0.0659], ["Te", 0.1177, 0.9436, 0.9976], ["Te", 0.117, 0.9445, 0.1332], ["Mo", 0.6195, 0.6114, 0.0661], ["Te", 0.2853, 0.2763, 0.9971], ["Te", 0.2832, 0.2769, 0.1335], ["Mo", 0.7834, 0.942, 0.0645], ["Te", 0.4546, 0.6102, 0.9979], ["Te", 0.4507, 0.6098, 0.133], ["Mo", 0.6151, 0.1101, 0.065], ["Te", 0.2834, 0.7793, 0.9969], ["Te", 0.2836, 0.7769, 0.1333], ["Mo", 0.7858, 0.4453, 0.065], ["Te", 0.4491, 0.1102, 0.9972], ["Te", 0.4502, 0.1101, 0.134], ["Mo", 0.9496, 0.7768, 0.0655], ["Te", 0.6172, 0.4436, 0.9979], ["Te", 0.6185, 0.444, 0.1333], ["Mo", 0.945, 0.2712, 0.0647], ["Te", 0.6151, 0.9425, 0.9972], ["Te", 0.6163, 0.9424, 0.1322], ["Al", 0.946, 0.7709, 0.5902], ["O", 0.3533, 0.1388, 0.5103], ["O", 0.7507, 0.3247, 0.7098], ["O", 0.9351, 0.4659, 0.871], ["O", 0.2308, 0.43, 0.3933], ["O", 0.4332, 0.3052, 0.8639], ["O", 0.3583, 0.6322, 0.2585], ["O", 0.1538, 0.0372, 0.7662], ["Al", 0.2929, 0.5971, 0.383], ["O", 0.7098, 0.5033, 0.3813], ["O", 0.0832, 0.7025, 0.4814], ["O", 0.5128, 0.4641, 0.6573], ["Al", 0.3474, 0.3724, 0.8496], ["O", 0.9389, 0.5401, 0.6787], ["Al", 0.0328, 0.0719, 0.637], ["O", 0.8052, 0.9297, 0.8319], ["O", 0.2058, 0.8232, 0.2856], ["O", 0.1268, 0.5971, 0.2398], ["O", 0.4772, 0.4681, 0.3946], ["Si", 0.606, 0.6627, 0.5215], ["O", 0.152, 0.4115, 0.7151], ["O", 0.3504, 0.5326, 0.6178], ["Si", 0.1517, 0.0467, 0.3866], ["Si", 0.1355, 0.3495, 0.8378], ["O", 0.51, 0.8725, 0.4518], ["Al", 0.8575, 0.6659, 0.3912], ["O", 0.3926, 0.3619, 0.574], ["O", 0.9447, 0.0454, 0.5757], ["O", 0.9826, 0.1159, 0.7726], ["Si", 0.4873, 0.6059, 0.778], ["O", 0.8212, 0.9674, 0.3125], ["O", 0.0754, 0.4223, 0.625], ["O", 0.3833, 0.6079, 0.7429], ["Al", 0.3178, 0.2612, 0.527], ["O", 0.974, 0.7063, 0.3492], ["O", 0.2819, 0.9033, 0.7943], ["Al", 0.7601, 0.8591, 0.6719], ["O", 0.0585, 0.2825, 0.5389], ["Al", 0.5762, 0.1058, 0.3329], ["O", 0.9224, 0.2438, 0.6947], ["O", 0.054, 0.1428, 0.2572], ["O", 0.0527, 0.0775, 0.8543], ["O", 0.9945, 0.8811, 0.2722], ["Al", 0.0708, 0.6835, 0.6907], ["O", 0.9905, 0.2618, 0.8474], ["O", 0.8574, 0.3363, 0.5637], ["O", 0.1615, 0.5403, 0.549], ["O", 0.5282, 0.0089, 0.8191], ["O", 0.6575, 0.702, 0.683], ["O", 0.4791, 0.6555, 0.4995], ["Al", 0.2273, 0.5597, 0.609], ["O", 0.0478, 0.8717, 0.5314], ["Si", 0.8536, 0.4229, 0.8193], ["Al", 0.605, 0.9942, 0.612], ["O", 0.633, 0.9956, 0.3562], ["Si", 0.7194, 0.2859, 0.5862], ["Si", 0.8448, 0.2858, 0.7356], ["O", 0.7565, 0.7316, 0.3739], ["O", 0.4392, 0.8716, 0.7371], ["Si", 0.6943, 0.9777, 0.303], ["O", 0.2889, 0.6121, 0.9137], ["O", 0.8132, 0.7604, 0.7706], ["Si", 0.0706, 0.3286, 0.6697], ["Si", 0.9163, 0.3714, 0.4394], ["O", 0.1068, 0.2302, 0.6477], ["O", 0.5264, 0.9479, 0.5489], ["O", 0.8389, 0.5388, 0.7999], ["O", 0.9575, 0.0825, 0.4788], ["Si", 0.2115, 0.5482, 0.2668], ["Al", 0.5157, 0.1981, 0.4956], ["O", 0.1981, 0.9808, 0.3444], ["O", 0.5477, 0.5262, 0.7533], ["O", 0.2078, 0.2788, 0.803], ["O", 0.2733, 0.9333, 0.5868], ["O", 0.7282, 0.0453, 0.4968], ["O", 0.9123, 0.2539, 0.2424], ["O", 0.4242, 0.9674, 0.3632], ["Si", 0.8366, 0.0816, 0.454], ["Al", 0.9826, 0.0052, 0.291], ["O", 0.3546, 0.3498, 0.4706], ["O", 0.9908, 0.4379, 0.3892], ["Al", 0.3197, 0.6149, 0.851], ["Si", 0.0277, 0.1447, 0.5309], ["O", 0.8772, 0.2225, 0.4355], ["O", 0.5741, 0.6029, 0.5776], ["O", 0.7238, 0.289, 0.8241], ["O", 0.3095, 0.7622, 0.5239], ["Si", 0.9749, 0.7291, 0.4988], ["O", 0.7027, 0.1094, 0.2816], ["Al", 0.3151, 0.9549, 0.3168], ["O", 0.7849, 0.9691, 0.4145], ["Al", 0.8377, 0.8989, 0.3741], ["Si", 0.5794, 0.9959, 0.4924], ["Si", 0.4061, 0.8867, 0.7948], ["Si", 0.1861, 0.9172, 0.6346], ["Al", 0.154, 0.6165, 0.4942], ["O", 0.9338, 0.3961, 0.7739], ["O", 0.1849, 0.4934, 0.8129], ["O", 0.2331, 0.1982, 0.3824], ["O", 0.1959, 0.6672, 0.7175], ["O", 0.7655, 0.0947, 0.866], ["O", 0.7401, 0.9149, 0.7353], ["Al", 0.1752, 0.908, 0.7552], ["Al", 0.1837, 0.0112, 0.5062], ["O", 0.3698, 0.7581, 0.8254], ["Si", 0.6118, 0.5608, 0.6976], ["Si", 0.0397, 0.2632, 0.2683], ["O", 0.5442, 0.0902, 0.4659], ["Al", 0.6149, 0.5798, 0.3595], ["O", 0.4155, 0.5361, 0.8315], ["O", 0.6791, 0.1546, 0.6157], ["Si", 0.6746, 0.3597, 0.4036], ["O", 0.0284, 0.7568, 0.7403], ["Al", 0.2224, 0.5513, 0.7469], ["O", 0.2405, 0.8991, 0.6895], ["O", 0.0096, 0.4476, 0.4852], ["O", 0.7714, 0.144, 0.7608], ["O", 0.2284, 0.3762, 0.8854], ["O", 0.2705, 0.6427, 0.4426], ["Al", 0.3107, 0.3488, 0.4056], ["O", 0.5959, 0.7392, 0.798], ["O", 0.6983, 0.9197, 0.62], ["Al", 0.0148, 0.3944, 0.5532], ["Al", 0.3424, 0.8109, 0.6862], ["O", 0.8495, 0.8229, 0.6161], ["O", 0.6333, 0.2516, 0.3619], ["O", 0.455, 0.0813, 0.286], ["Al", 0.5184, 0.4428, 0.4564], ["Al", 0.4916, 0.8801, 0.3854], ["Si", 0.4525, 0.49, 0.6067], ["Al", 0.4005, 0.7301, 0.4844], ["O", 0.1334, 0.0122, 0.6333], ["Al", 0.0685, 0.8196, 0.3073], ["Si", 0.1066, 0.1166, 0.798], ["O", 0.0128, 0.2598, 0.3279], ["O", 0.4559, 0.9059, 0.6374], ["Al", 0.8646, 0.0771, 0.7284], ["O", 0.8904, 0.6506, 0.5469], ["Al", 0.9127, 0.0901, 0.8448], ["O", 0.5561, 0.6084, 0.3073], ["O", 0.5582, 0.3216, 0.4457], ["O", 0.7421, 0.5454, 0.7038], ["Al", 0.0872, 0.3967, 0.3601], ["O", 0.7889, 0.381, 0.4393], ["Si", 0.7898, 0.4509, 0.6767], ["Al", 0.7938, 0.8987, 0.5748], ["Al", 0.6792, 0.1303, 0.8193], ["O", 0.6141, 0.2644, 0.5448], ["O", 0.0572, 0.7721, 0.6339], ["Al", 0.4917, 0.6995, 0.2943], ["O", 0.4361, 0.726, 0.3605], ["Al", 0.353, 0.8449, 0.582], ["O", 0.1892, 0.5477, 0.3297], ["O", 0.6318, 0.5729, 0.4845], ["O", 0.1599, 0.3995, 0.254], ["O", 0.1521, 0.9967, 0.4421], ["O", 0.9069, 0.009, 0.6777], ["Si", 0.7419, 0.8355, 0.7864], ["O", 0.0052, 0.996, 0.3634], ["O", 0.263, 0.7125, 0.6272], ["O", 0.5908, 0.8547, 0.2762], ["O", 0.7214, 0.8064, 0.5235], ["O", 0.1584, 0.1381, 0.53], ["Al", 0.8671, 0.6595, 0.7605], ["O", 0.7254, 0.398, 0.6232], ["O", 0.896, 0.727, 0.4507], ["H", 0.4654, 0.1081, 0.2512], ["H", 0.1553, 0.6847, 0.2502], ["H", 0.7826, 0.1767, 0.2638], ["H", 0.9118, 0.2789, 0.2077], ["H", 0.9471, 0.4006, 0.8854], ["H", 0.7072, 0.0097, 0.8773], ["H", 0.5118, 0.3208, 0.8499], ["H", 0.2574, 0.5266, 0.9247]]}, "definitions": "The barrier for holes is the channel's valence edge less the insulator's, and that for electrons is the insulator's conduction edge less the channel's. By our own rule, the glass's valence edge passes over one filled level for every 20 anions, which in oxides usually puts it 0.2 to 0.7 eV under the highest, and with nitrogen can put it further. Its conduction edge passes over up to as many empty levels that are spread over fewer than ten atoms.", "run_times": ["r²SCAN and HSE06 on the channel in our DFT code, 2 runs (3 to 12 atoms): 17 to 235 s each on 16 vCPUs (AMD EPYC, Intel Xeon).", "melt, quench and vibrations of the glass with PET-MAD, 6 runs (116 atoms): 2,317 to 2,415 s each on 4 vCPUs (AMD EPYC).", "r²SCAN relaxation of the glass in our DFT code, 6 runs (116 atoms): 118 to 211 s each on 16 vCPUs (AMD EPYC, Intel Xeon).", "levels of the glass in our DFT code, once with HSE06 and twice with dielectric-dependent PBE0, 6 runs (116 atoms): 167 to 314 s each on 16 vCPUs (AMD EPYC, Intel Xeon).", "melt and quench of the film with PET-MAD, 16 runs (174 atoms): 2,805 to 3,688 s each on 4 vCPUs (AMD EPYC).", "relaxation of the sheet on the film with PET-MAD and D3, 16 runs (210 atoms): 420 to 1,103 s each on 4 vCPUs (AMD EPYC, Intel Xeon).", "r²SCAN+rVV10 relaxation of the stack in our DFT code, 16 runs (210 atoms): 87 to 347 s each on 16 vCPUs (AMD EPYC, Intel Xeon)."]}